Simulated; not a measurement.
{"material": "amorphous Ti₀.₇Sm₀.₃O₁.₈₅ on 4H-SiC", "family": "amorphous insulators on GaN and silicon carbide", "design": {"channel": "4H-SiC", "host": "Ti", "guest": "Sm", "share": 0.3, "nitrogen": 0}, "what": "one periodic stack of amorphous Ti₀.₇Sm₀.₃O₁.₈₅ and 4H-SiC(0001), with two interfaces", "formula": "Sm10Ti23C120H24O73Si120", "method": "Quenched from the melt with the learned potential PET-MAD, and partly relaxed in r²SCAN (our DFT code) with the channel's inner planes held. The barriers use this stack's line-up, HSE06 edges for the channel, and dielectric-dependent PBE0 edges for the vibrating glass. The channel is two mirrored halves, whose backs are capped with hydrogen and face each other across a gap.", "check_against_measurements": {"summary": "Barriers for holes were compared with 18 photoemission values from three groups, mostly of simple oxides on GaN. A change of insulator within one group's values was 0.63 eV off, against 1.03 eV for predicting no change, but among the metal oxides alone it was hardly better than predicting no change. Barriers for electrons failed the same check (1.6 eV off, no better than no change), and oxynitrides, the interface's own dipole and the other properties are unchecked.", "properties": {"barrier for holes": {"bar": "missed, with an error in a change of 0.63 eV, where 0.5 was allowed and predicting no change gives 1.03", "least_change_taken_as_resolved": "0.65 eV"}}, "failed": {"barrier for electrons": "an error in a change of 1.63 eV, against a bar of 0.50 and 1.60 for predicting no change"}}, "known_limit": "Against 12 measured cases on GaN and SiC, ten of this method's conduction edges were within about 0.8 eV, as often high as low. MgO's was about 3 eV too low, and that of an oxide of Al and Ti 1.5 eV too high. So a change in the barrier for electrons between insulators was no better than predicting none. Where our DFT code holds a lanthanide's 4f shell in the core, it uses pslibrary's PAW files with an added f projector. That projector was set by agreement with VASP, so a repeat in VASP isn't wholly independent.", "caveats": ["The learned potential treated Sm as Y. DFT has Sm with its 4f shell in the core, so the edges leave out any 4f levels.", "By our own rule, a cell is partly crystallised if its cations' strongest Bragg peak is over half a perfect crystal's. Glassy ones have 0.15 to 0.4 of it, and some lie between.", "The hybrid's gaps of these glasses can miss those of real films by about 2 eV either way. Silica's is 9.9 eV against a measured 8.9 (Afanas'ev and Stesmans, 2000), and MgO's barriers on GaN are 2.3 eV for holes and 0.1 for electrons, against a measured 1.2 and 2.8 (Supardan and colleagues, 2019)."], "quench_ps": 13.8, "partly_crystallised": false, "strongest_bragg_peak_of_the_cations": 0.29, "barriers_ev": {"electrons": -0.321, "holes": 1.985}, "r2scan_gap_at_one_k_point_ev": 1.57, "largest_force_left_ev_angstrom": 0.123, "structure_from_learned_potential": {"lattice_angstrom": [[9.228, 5.328, 0.0], [-9.228, 5.328, 0.0], [0.0, 0.0, 42.898]], "sites_fractional": [["Si", 0.0015, 0.5031, 0.6391], ["Si", 0.1688, 0.8393, 0.6386], ["Si", 0.9943, 0.9945, 0.6391], ["Si", 0.1653, 0.3314, 0.6404], ["Si", 0.3344, 0.6688, 0.6401], ["Si", 0.3363, 0.1716, 0.639], ["Si", 0.5076, 0.5079, 0.64], ["Si", 0.6627, 0.8408, 0.6398], ["Si", 0.4976, 0.0034, 0.6382], ["Si", 0.668, 0.338, 0.6386], ["Si", 0.8408, 0.669, 0.6399], ["Si", 0.8329, 0.1748, 0.6393], ["C", 0.1685, 0.6692, 0.6249], ["C", 0.3347, 0.0052, 0.6236], ["C", 0.1648, 0.1654, 0.6254], ["C", 0.3344, 0.5004, 0.626], ["C", 0.4974, 0.8356, 0.6242], ["C", 0.5026, 0.3395, 0.6244], ["C", 0.6723, 0.6754, 0.6257], ["C", 0.8308, 0.005, 0.6251], ["C", 0.6656, 0.1696, 0.6243], ["C", 0.8352, 0.5017, 0.6239], ["C", 0.001, 0.8341, 0.6235], ["C", 0.0023, 0.3365, 0.6246], ["Si", 0.1669, 0.6668, 0.5806], ["Si", 0.3334, 0.001, 0.58], ["Si", 0.1662, 0.1663, 0.5808], ["Si", 0.3333, 0.4999, 0.581], ["Si", 0.4994, 0.8334, 0.5802], ["Si", 0.5005, 0.3346, 0.5803], ["Si", 0.668, 0.6686, 0.5809], ["Si", 0.8325, 0.0007, 0.5806], ["Si", 0.6665, 0.167, 0.5802], ["Si", 0.8338, 0.5006, 0.5802], ["Si", 0.9999, 0.8332, 0.5801], ["Si", 0.0005, 0.3338, 0.5804], ["C", 0.1667, 0.5, 0.5656], ["C", 0.3333, 0.8333, 0.5656], ["C", 0.1667, 1.0, 0.5656], ["C", 0.3333, 0.3333, 0.5656], ["C", 0.5, 0.6667, 0.5656], ["C", 0.5, 0.1667, 0.5656], ["C", 0.6667, 0.5, 0.5656], ["C", 0.8333, 0.8333, 0.5656], ["C", 0.6667, 1.0, 0.5656], ["C", 0.8333, 0.3333, 0.5656], ["C", 0.0, 0.6667, 0.5656], ["C", 0.0, 0.1667, 0.5656], ["Si", 0.1667, 0.5, 0.5214], ["Si", 0.3333, 0.8333, 0.5214], ["Si", 0.1667, 1.0, 0.5214], ["Si", 0.3333, 0.3333, 0.5214], ["Si", 0.5, 0.6667, 0.5214], ["Si", 0.5, 0.1667, 0.5214], ["Si", 0.6667, 0.5, 0.5214], ["Si", 0.8333, 0.8333, 0.5214], ["Si", 0.6667, 1.0, 0.5214], ["Si", 0.8333, 0.3333, 0.5214], ["Si", 0.0, 0.6667, 0.5214], ["Si", 0.0, 0.1667, 0.5214], ["C", 0.1667, 0.6667, 0.5067], ["C", 0.3333, 0.0, 0.5067], ["C", 0.1667, 0.1667, 0.5067], ["C", 0.3333, 0.5, 0.5067], ["C", 0.5, 0.8333, 0.5067], ["C", 0.5, 0.3333, 0.5067], ["C", 0.6667, 0.6667, 0.5067], ["C", 0.8333, 0.0, 0.5067], ["C", 0.6667, 0.1667, 0.5067], ["C", 0.8333, 0.5, 0.5067], ["C", 0.0, 0.8333, 0.5067], ["C", 0.0, 0.3333, 0.5067], ["Si", 0.1667, 0.6667, 0.4627], ["Si", 0.3333, 0.0, 0.4627], ["Si", 0.1667, 0.1667, 0.4627], ["Si", 0.3333, 0.5, 0.4627], ["Si", 0.5, 0.8333, 0.4627], ["Si", 0.5, 0.3333, 0.4627], ["Si", 0.6667, 0.6667, 0.4627], ["Si", 0.8333, 0.0, 0.4627], ["Si", 0.6667, 0.1667, 0.4627], ["Si", 0.8333, 0.5, 0.4627], ["Si", 0.0, 0.8333, 0.4627], ["Si", 0.0, 0.3333, 0.4627], ["C", 1.0, 0.5, 0.4482], ["C", 0.1667, 0.8333, 0.4482], ["C", 0.0, 0.0, 0.4482], ["C", 0.1667, 0.3333, 0.4482], ["C", 0.3333, 0.6667, 0.4482], ["C", 0.3333, 0.1667, 0.4482], ["C", 0.5, 0.5, 0.4482], ["C", 0.6667, 0.8333, 0.4482], ["C", 0.5, 1.0, 0.4482], ["C", 0.6667, 0.3333, 0.4482], ["C", 0.8333, 0.6667, 0.4482], ["C", 0.8333, 0.1667, 0.4482], ["Si", 1.0, 0.5, 0.404], ["Si", 0.1667, 0.8333, 0.404], ["Si", 0.0, 0.0, 0.404], ["Si", 0.1667, 0.3333, 0.404], ["Si", 0.3333, 0.6667, 0.404], ["Si", 0.3333, 0.1667, 0.404], ["Si", 0.5, 0.5, 0.404], ["Si", 0.6667, 0.8333, 0.404], ["Si", 0.5, 1.0, 0.404], ["Si", 0.6667, 0.3333, 0.404], ["Si", 0.8333, 0.6667, 0.404], ["Si", 0.8333, 0.1667, 0.404], ["C", 0.1667, 0.6667, 0.3893], ["C", 0.3333, 0.0, 0.3893], ["C", 0.1667, 0.1667, 0.3893], ["C", 0.3333, 0.5, 0.3893], ["C", 0.5, 0.8333, 0.3893], ["C", 0.5, 0.3333, 0.3893], ["C", 0.6667, 0.6667, 0.3893], ["C", 0.8333, 0.0, 0.3893], ["C", 0.6667, 0.1667, 0.3893], ["C", 0.8333, 0.5, 0.3893], ["C", 0.0, 0.8333, 0.3893], ["C", 0.0, 0.3333, 0.3893], ["H", 0.1667, 0.6667, 0.3644], ["H", 0.3333, 0.0, 0.3644], ["H", 0.1667, 0.1667, 0.3644], ["H", 0.3333, 0.5, 0.3644], ["H", 0.5, 0.8333, 0.3644], ["H", 0.5, 0.3333, 0.3644], ["H", 0.6667, 0.6667, 0.3644], ["H", 0.8333, 0.0, 0.3644], ["H", 0.6667, 0.1667, 0.3644], ["H", 0.8333, 0.5, 0.3644], ["H", 0.0, 0.8333, 0.3644], ["H", 0.0, 0.3333, 0.3644], ["Si", 0.0005, 0.5028, 0.0014], ["Si", 0.1659, 0.8333, 0.001], ["Si", 0.0014, 0.005, 0.9996], ["Si", 0.1664, 0.336, 0.0011], ["Si", 0.331, 0.6672, 0.0001], ["Si", 0.3295, 0.1681, 0.9985], ["Si", 0.4977, 0.5043, 0.9983], ["Si", 0.6677, 0.8367, 0.9992], ["Si", 0.5029, 0.0048, 0.9996], ["Si", 0.6695, 0.3358, 0.9987], ["Si", 0.8314, 0.667, 0.9994], ["Si", 0.8338, 0.171, 0.0012], ["C", 0.1665, 0.6677, 0.0159], ["C", 0.3338, 0.003, 0.0137], ["C", 0.1668, 0.1699, 0.0152], ["C", 0.3332, 0.502, 0.0149], ["C", 0.499, 0.8352, 0.0138], ["C", 0.5003, 0.3359, 0.0122], ["C", 0.6654, 0.6677, 0.0141], ["C", 0.8339, 0.0035, 0.0144], ["C", 0.6673, 0.1703, 0.0152], ["C", 0.8331, 0.5019, 0.0147], ["C", 0.9983, 0.835, 0.0139], ["C", 0.0007, 0.3362, 0.0155], ["Si", 0.1668, 0.6668, 0.0592], ["Si", 0.3337, 0.0008, 0.0582], ["Si", 0.1668, 0.1672, 0.0587], ["Si", 0.3337, 0.5005, 0.0587], ["Si", 0.4997, 0.8336, 0.0582], ["Si", 0.5001, 0.3339, 0.0575], ["Si", 0.6662, 0.6665, 0.0582], ["Si", 0.8334, 0.0005, 0.0584], ["Si", 0.6665, 0.1673, 0.0588], ["Si", 0.833, 0.5002, 0.0586], ["Si", 0.9993, 0.8334, 0.0583], ["Si", 0.0002, 0.3337, 0.0591], ["C", 0.1667, 0.5, 0.0732], ["C", 0.3333, 0.8333, 0.0732], ["C", 0.1667, 1.0, 0.0732], ["C", 0.3333, 0.3333, 0.0732], ["C", 0.5, 0.6667, 0.0732], ["C", 0.5, 0.1667, 0.0732], ["C", 0.6667, 0.5, 0.0732], ["C", 0.8333, 0.8333, 0.0732], ["C", 0.6667, 1.0, 0.0732], ["C", 0.8333, 0.3333, 0.0732], ["C", 0.0, 0.6667, 0.0732], ["C", 0.0, 0.1667, 0.0732], ["Si", 0.1667, 0.5, 0.1174], ["Si", 0.3333, 0.8333, 0.1174], ["Si", 0.1667, 1.0, 0.1174], ["Si", 0.3333, 0.3333, 0.1174], ["Si", 0.5, 0.6667, 0.1174], ["Si", 0.5, 0.1667, 0.1174], ["Si", 0.6667, 0.5, 0.1174], ["Si", 0.8333, 0.8333, 0.1174], ["Si", 0.6667, 1.0, 0.1174], ["Si", 0.8333, 0.3333, 0.1174], ["Si", 0.0, 0.6667, 0.1174], ["Si", 0.0, 0.1667, 0.1174], ["C", 0.1667, 0.6667, 0.1321], ["C", 0.3333, 0.0, 0.1321], ["C", 0.1667, 0.1667, 0.1321], ["C", 0.3333, 0.5, 0.1321], ["C", 0.5, 0.8333, 0.1321], ["C", 0.5, 0.3333, 0.1321], ["C", 0.6667, 0.6667, 0.1321], ["C", 0.8333, 0.0, 0.1321], ["C", 0.6667, 0.1667, 0.1321], ["C", 0.8333, 0.5, 0.1321], ["C", 0.0, 0.8333, 0.1321], ["C", 0.0, 0.3333, 0.1321], ["Si", 0.1667, 0.6667, 0.1761], ["Si", 0.3333, 0.0, 0.1761], ["Si", 0.1667, 0.1667, 0.1761], ["Si", 0.3333, 0.5, 0.1761], ["Si", 0.5, 0.8333, 0.1761], ["Si", 0.5, 0.3333, 0.1761], ["Si", 0.6667, 0.6667, 0.1761], ["Si", 0.8333, 0.0, 0.1761], ["Si", 0.6667, 0.1667, 0.1761], ["Si", 0.8333, 0.5, 0.1761], ["Si", 0.0, 0.8333, 0.1761], ["Si", 0.0, 0.3333, 0.1761], ["C", 1.0, 0.5, 0.1906], ["C", 0.1667, 0.8333, 0.1906], ["C", 0.0, 0.0, 0.1906], ["C", 0.1667, 0.3333, 0.1906], ["C", 0.3333, 0.6667, 0.1906], ["C", 0.3333, 0.1667, 0.1906], ["C", 0.5, 0.5, 0.1906], ["C", 0.6667, 0.8333, 0.1906], ["C", 0.5, 1.0, 0.1906], ["C", 0.6667, 0.3333, 0.1906], ["C", 0.8333, 0.6667, 0.1906], ["C", 0.8333, 0.1667, 0.1906], ["Si", 1.0, 0.5, 0.2348], ["Si", 0.1667, 0.8333, 0.2348], ["Si", 0.0, 0.0, 0.2348], ["Si", 0.1667, 0.3333, 0.2348], ["Si", 0.3333, 0.6667, 0.2348], ["Si", 0.3333, 0.1667, 0.2348], ["Si", 0.5, 0.5, 0.2348], ["Si", 0.6667, 0.8333, 0.2348], ["Si", 0.5, 1.0, 0.2348], ["Si", 0.6667, 0.3333, 0.2348], ["Si", 0.8333, 0.6667, 0.2348], ["Si", 0.8333, 0.1667, 0.2348], ["C", 0.1667, 0.6667, 0.2495], ["C", 0.3333, 0.0, 0.2495], ["C", 0.1667, 0.1667, 0.2495], ["C", 0.3333, 0.5, 0.2495], ["C", 0.5, 0.8333, 0.2495], ["C", 0.5, 0.3333, 0.2495], ["C", 0.6667, 0.6667, 0.2495], ["C", 0.8333, 0.0, 0.2495], ["C", 0.6667, 0.1667, 0.2495], ["C", 0.8333, 0.5, 0.2495], ["C", 0.0, 0.8333, 0.2495], ["C", 0.0, 0.3333, 0.2495], ["H", 0.1667, 0.6667, 0.2744], ["H", 0.3333, 0.0, 0.2744], ["H", 0.1667, 0.1667, 0.2744], ["H", 0.3333, 0.5, 0.2744], ["H", 0.5, 0.8333, 0.2744], ["H", 0.5, 0.3333, 0.2744], ["H", 0.6667, 0.6667, 0.2744], ["H", 0.8333, 0.0, 0.2744], ["H", 0.6667, 0.1667, 0.2744], ["H", 0.8333, 0.5, 0.2744], ["H", 0.0, 0.8333, 0.2744], ["H", 0.0, 0.3333, 0.2744], ["O", 0.5314, 0.3173, 0.8489], ["Ti", 0.4649, 0.2241, 0.712], ["Ti", 0.4779, 0.1379, 0.8647], ["O", 0.6874, 0.3383, 0.9602], ["Ti", 0.0184, 0.405, 0.7668], ["O", 0.6425, 0.846, 0.6794], ["O", 0.2649, 0.2505, 0.8306], ["O", 0.2395, 0.0513, 0.7923], ["O", 0.7517, 0.0803, 0.7938], ["Ti", 0.8538, 0.0524, 0.8853], ["O", 0.9024, 0.2321, 0.8554], ["O", 0.0029, 0.5042, 0.9627], ["O", 0.6725, 0.3388, 0.677], ["O", 0.0497, 0.2938, 0.7964], ["Ti", 0.8057, 0.8048, 0.8431], ["Ti", 0.1742, 0.6832, 0.9377], ["O", 0.8153, 0.7539, 0.797], ["Ti", 0.606, 0.6228, 0.7862], ["O", 0.8398, 0.1935, 0.963], ["O", 0.6564, 0.472, 0.7917], ["O", 0.4158, 0.5049, 0.8001], ["Sm", 0.9064, 0.6042, 0.7867], ["O", 0.7031, 0.5243, 0.9079], ["Ti", 0.9897, 0.9385, 0.7638], ["O", 0.5616, 0.631, 0.745], ["O", 0.9933, 0.5, 0.6778], ["O", 0.6738, 0.8374, 0.9621], ["O", 0.1041, 0.1167, 0.7457], ["O", 0.4024, 0.3261, 0.7338], ["Sm", 0.4151, 0.4527, 0.856], ["O", 0.4454, 0.6222, 0.902], ["Ti", 0.1205, 0.8253, 0.8809], ["O", 0.6607, 0.2756, 0.7296], ["O", 0.995, 0.8225, 0.8511], ["O", 0.7559, 0.9555, 0.842], ["O", 0.1655, 0.8131, 0.9634], ["Sm", 0.3389, 0.6653, 0.7796], ["O", 0.2917, 0.8029, 0.9079], ["O", 0.3377, 0.761, 0.7329], ["O", 0.1512, 0.4937, 0.9146], ["O", 0.7069, 0.0492, 0.9077], ["Ti", 0.3724, 0.0207, 0.7743], ["Sm", 0.115, 0.7095, 0.7133], ["O", 0.2788, 0.0095, 0.8578], ["Ti", 0.991, 0.3233, 0.9355], ["O", 0.526, 0.5254, 0.6782], ["Ti", 0.1594, 0.1222, 0.9321], ["Ti", 0.6512, 0.1523, 0.9325], ["O", 0.1654, 0.7046, 0.8578], ["O", 0.1598, 0.3223, 0.6793], ["O", 0.57, 0.782, 0.7978], ["O", 0.6431, 0.6442, 0.8468], ["Ti", 0.3254, 0.4785, 0.9308], ["O", 0.8373, 0.1978, 0.6777], ["Ti", 0.6738, 0.3371, 0.8178], ["Sm", 0.728, 0.7259, 0.7053], ["O", 0.3113, 0.6514, 0.9619], ["Ti", 0.3344, 0.7027, 0.875], ["O", 0.8518, 0.6639, 0.6778], ["Sm", 0.9709, 0.1243, 0.7082], ["Sm", 0.2557, 0.2829, 0.7788], ["O", 0.204, 0.449, 0.7496], ["Ti", 0.8222, 0.5105, 0.9316], ["Ti", 0.4953, 0.8762, 0.7054], ["O", 0.4776, 0.8451, 0.8547], ["O", 0.0065, 0.6519, 0.9092], ["O", 0.3546, 0.1857, 0.6768], ["O", 0.1736, 0.8464, 0.6757], ["O", 0.1031, 0.5803, 0.7875], ["O", 0.0365, 0.7968, 0.7538], ["O", 0.613, 0.9943, 0.7354], ["O", 0.8196, 0.6504, 0.961], ["Ti", 0.9174, 0.1394, 0.821], ["O", 0.9975, 0.0228, 0.8039], ["O", 0.0164, 0.0183, 0.962], ["O", 0.5264, 0.0278, 0.9618], ["O", 0.0024, 0.1777, 0.9147], ["O", 0.9662, 0.9721, 0.6762], ["O", 0.9387, 0.506, 0.7354], ["O", 0.1614, 0.3412, 0.9623], ["O", 0.3452, 0.6729, 0.6787], ["Ti", 0.5824, 0.9366, 0.8185], ["O", 0.5487, 0.1746, 0.7835], ["O", 0.3081, 0.1646, 0.9608], ["O", 0.4818, 0.5147, 0.9599], ["O", 0.8467, 0.9072, 0.7374], ["O", 0.3697, 0.0489, 0.7321], ["O", 0.8137, 0.8639, 0.8901], ["O", 0.8878, 0.2493, 0.7363], ["O", 0.1399, 0.9774, 0.9094], ["O", 0.8248, 0.3488, 0.7854], ["O", 0.2551, 0.5281, 0.8543], ["Sm", 0.6727, 0.707, 0.9254], ["O", 0.3992, 0.8874, 0.7966], ["Ti", 0.1497, 0.0598, 0.8353], ["Ti", 0.7042, 0.1695, 0.7594], ["Ti", 0.832, 0.3571, 0.7038], ["O", 0.4925, 0.9991, 0.6769], ["O", 0.6072, 0.131, 0.8388], ["O", 0.0213, 0.0854, 0.8581], ["O", 0.8564, 0.3518, 0.9129], ["Sm", 0.3435, 0.4827, 0.7079], ["Sm", 0.0063, 0.4661, 0.8662], ["O", 0.8385, 0.4738, 0.8362], ["O", 0.2999, 0.327, 0.9087], ["O", 0.5286, 0.1642, 0.9052]]}, "structure_after_r2scan": {"lattice_angstrom": [[9.228, 5.328, 0.0], [-9.228, 5.328, 0.0], [0.0, 0.0, 42.898]], "sites_fractional": [["Si", 0.0005, 0.4989, 0.6383], ["Si", 0.169, 0.8366, 0.6381], ["Si", 0.9932, 0.9911, 0.639], ["Si", 0.1685, 0.3321, 0.6394], ["Si", 0.334, 0.6672, 0.6383], ["Si", 0.3361, 0.1673, 0.6389], ["Si", 0.5082, 0.5052, 0.64], ["Si", 0.6623, 0.8363, 0.6395], ["Si", 0.498, 0.0002, 0.638], ["Si", 0.6693, 0.3363, 0.6375], ["Si", 0.8429, 0.666, 0.6389], ["Si", 0.8334, 0.1713, 0.6385], ["C", 0.167, 0.6664, 0.6244], ["C", 0.3352, 0.0024, 0.6235], ["C", 0.165, 0.1631, 0.6256], ["C", 0.3365, 0.5, 0.6252], ["C", 0.4988, 0.8341, 0.6236], ["C", 0.5019, 0.3363, 0.6245], ["C", 0.6732, 0.6725, 0.6257], ["C", 0.8304, 0.0017, 0.625], ["C", 0.6658, 0.167, 0.6241], ["C", 0.8356, 0.4992, 0.623], ["C", 0.002, 0.8331, 0.6231], ["C", 0.0028, 0.3338, 0.6242], ["Si", 0.1663, 0.6662, 0.5803], ["Si", 0.3336, 0.0005, 0.5799], ["Si", 0.1661, 0.1656, 0.5808], ["Si", 0.3338, 0.4997, 0.5806], ["Si", 0.4999, 0.8335, 0.5799], ["Si", 0.5002, 0.334, 0.5804], ["Si", 0.6681, 0.6682, 0.5808], ["Si", 0.8323, 0.0001, 0.5805], ["Si", 0.6663, 0.1664, 0.5801], ["Si", 0.8339, 0.5001, 0.5797], ["Si", 0.0003, 0.8332, 0.5799], ["Si", 0.0006, 0.3334, 0.5802], ["C", 0.1667, 0.5, 0.5656], ["C", 0.3333, 0.8333, 0.5656], ["C", 0.1667, 1.0, 0.5656], ["C", 0.3333, 0.3333, 0.5656], ["C", 0.5, 0.6667, 0.5656], ["C", 0.5, 0.1667, 0.5656], ["C", 0.6667, 0.5, 0.5656], ["C", 0.8333, 0.8333, 0.5656], ["C", 0.6667, 1.0, 0.5656], ["C", 0.8333, 0.3333, 0.5656], ["C", 0.0, 0.6667, 0.5656], ["C", 0.0, 0.1667, 0.5656], ["Si", 0.1667, 0.5, 0.5214], ["Si", 0.3333, 0.8333, 0.5214], ["Si", 0.1667, 1.0, 0.5214], ["Si", 0.3333, 0.3333, 0.5214], ["Si", 0.5, 0.6667, 0.5214], ["Si", 0.5, 0.1667, 0.5214], ["Si", 0.6667, 0.5, 0.5214], ["Si", 0.8333, 0.8333, 0.5214], ["Si", 0.6667, 1.0, 0.5214], ["Si", 0.8333, 0.3333, 0.5214], ["Si", 0.0, 0.6667, 0.5214], ["Si", 0.0, 0.1667, 0.5214], ["C", 0.1667, 0.6667, 0.5067], ["C", 0.3333, 0.0, 0.5067], ["C", 0.1667, 0.1667, 0.5067], ["C", 0.3333, 0.5, 0.5067], ["C", 0.5, 0.8333, 0.5067], ["C", 0.5, 0.3333, 0.5067], ["C", 0.6667, 0.6667, 0.5067], ["C", 0.8333, 0.0, 0.5067], ["C", 0.6667, 0.1667, 0.5067], ["C", 0.8333, 0.5, 0.5067], ["C", 0.0, 0.8333, 0.5067], ["C", 0.0, 0.3333, 0.5067], ["Si", 0.1667, 0.6667, 0.4627], ["Si", 0.3333, 0.0, 0.4627], ["Si", 0.1667, 0.1667, 0.4627], ["Si", 0.3333, 0.5, 0.4627], ["Si", 0.5, 0.8333, 0.4627], ["Si", 0.5, 0.3333, 0.4627], ["Si", 0.6667, 0.6667, 0.4627], ["Si", 0.8333, 0.0, 0.4627], ["Si", 0.6667, 0.1667, 0.4627], ["Si", 0.8333, 0.5, 0.4627], ["Si", 0.0, 0.8333, 0.4627], ["Si", 0.0, 0.3333, 0.4627], ["C", 1.0, 0.5, 0.4482], ["C", 0.1667, 0.8333, 0.4482], ["C", 0.0, 0.0, 0.4482], ["C", 0.1667, 0.3333, 0.4482], ["C", 0.3333, 0.6667, 0.4482], ["C", 0.3333, 0.1667, 0.4482], ["C", 0.5, 0.5, 0.4482], ["C", 0.6667, 0.8333, 0.4482], ["C", 0.5, 1.0, 0.4482], ["C", 0.6667, 0.3333, 0.4482], ["C", 0.8333, 0.6667, 0.4482], ["C", 0.8333, 0.1667, 0.4482], ["Si", 1.0, 0.5, 0.404], ["Si", 0.1667, 0.8333, 0.404], ["Si", 0.0, 0.0, 0.404], ["Si", 0.1667, 0.3333, 0.404], ["Si", 0.3333, 0.6667, 0.404], ["Si", 0.3333, 0.1667, 0.404], ["Si", 0.5, 0.5, 0.404], ["Si", 0.6667, 0.8333, 0.404], ["Si", 0.5, 1.0, 0.404], ["Si", 0.6667, 0.3333, 0.404], ["Si", 0.8333, 0.6667, 0.404], ["Si", 0.8333, 0.1667, 0.404], ["C", 0.1667, 0.6667, 0.3893], ["C", 0.3333, 0.0, 0.3893], ["C", 0.1667, 0.1667, 0.3893], ["C", 0.3333, 0.5, 0.3893], ["C", 0.5, 0.8333, 0.3893], ["C", 0.5, 0.3333, 0.3893], ["C", 0.6667, 0.6667, 0.3893], ["C", 0.8333, 0.0, 0.3893], ["C", 0.6667, 0.1667, 0.3893], ["C", 0.8333, 0.5, 0.3893], ["C", 0.0, 0.8333, 0.3893], ["C", 0.0, 0.3333, 0.3893], ["H", 0.1667, 0.6667, 0.3644], ["H", 0.3333, 0.0, 0.3644], ["H", 0.1667, 0.1667, 0.3644], ["H", 0.3333, 0.5, 0.3644], ["H", 0.5, 0.8333, 0.3644], ["H", 0.5, 0.3333, 0.3644], ["H", 0.6667, 0.6667, 0.3644], ["H", 0.8333, 0.0, 0.3644], ["H", 0.6667, 0.1667, 0.3644], ["H", 0.8333, 0.5, 0.3644], ["H", 0.0, 0.8333, 0.3644], ["H", 0.0, 0.3333, 0.3644], ["Si", 0.9985, 0.4986, 0.0017], ["Si", 0.1645, 0.8297, 0.001], ["Si", 0.9994, 0.0006, 0.9997], ["Si", 0.1641, 0.3318, 0.0018], ["Si", 0.3298, 0.6636, 0.0005], ["Si", 0.328, 0.1639, 0.9987], ["Si", 0.4954, 0.4999, 0.9989], ["Si", 0.666, 0.8336, 0.9996], ["Si", 0.5011, 0.0005, 0.9999], ["Si", 0.6672, 0.3311, 0.999], ["Si", 0.8296, 0.6625, 0.9995], ["Si", 0.8316, 0.1662, 0.0017], ["C", 0.165, 0.6645, 0.0158], ["C", 0.3323, 0.9993, 0.0137], ["C", 0.1653, 0.1661, 0.0152], ["C", 0.3312, 0.4985, 0.0151], ["C", 0.4974, 0.8317, 0.014], ["C", 0.4986, 0.3323, 0.0122], ["C", 0.6641, 0.6645, 0.014], ["C", 0.8328, 0.9999, 0.0146], ["C", 0.6654, 0.1663, 0.0153], ["C", 0.8313, 0.4981, 0.0147], ["C", 0.997, 0.8313, 0.0137], ["C", 0.9987, 0.3325, 0.0156], ["Si", 0.1665, 0.6662, 0.0592], ["Si", 0.3333, 0.0, 0.0582], ["Si", 0.1665, 0.1665, 0.0588], ["Si", 0.3333, 0.4998, 0.0589], ["Si", 0.4993, 0.833, 0.0583], ["Si", 0.4998, 0.3332, 0.0577], ["Si", 0.666, 0.6659, 0.0582], ["Si", 0.8334, 0.9999, 0.0586], ["Si", 0.6663, 0.1667, 0.0589], ["Si", 0.8327, 0.4995, 0.0587], ["Si", 0.999, 0.8328, 0.0583], ["Si", 0.9998, 0.3331, 0.0593], ["C", 0.1667, 0.5, 0.0732], ["C", 0.3333, 0.8333, 0.0732], ["C", 0.1667, 1.0, 0.0732], ["C", 0.3333, 0.3333, 0.0732], ["C", 0.5, 0.6667, 0.0732], ["C", 0.5, 0.1667, 0.0732], ["C", 0.6667, 0.5, 0.0732], ["C", 0.8333, 0.8333, 0.0732], ["C", 0.6667, 1.0, 0.0732], ["C", 0.8333, 0.3333, 0.0732], ["C", 0.0, 0.6667, 0.0732], ["C", 0.0, 0.1667, 0.0732], ["Si", 0.1667, 0.5, 0.1174], ["Si", 0.3333, 0.8333, 0.1174], ["Si", 0.1667, 1.0, 0.1174], ["Si", 0.3333, 0.3333, 0.1174], ["Si", 0.5, 0.6667, 0.1174], ["Si", 0.5, 0.1667, 0.1174], ["Si", 0.6667, 0.5, 0.1174], ["Si", 0.8333, 0.8333, 0.1174], ["Si", 0.6667, 1.0, 0.1174], ["Si", 0.8333, 0.3333, 0.1174], ["Si", 0.0, 0.6667, 0.1174], ["Si", 0.0, 0.1667, 0.1174], ["C", 0.1667, 0.6667, 0.1321], ["C", 0.3333, 0.0, 0.1321], ["C", 0.1667, 0.1667, 0.1321], ["C", 0.3333, 0.5, 0.1321], ["C", 0.5, 0.8333, 0.1321], ["C", 0.5, 0.3333, 0.1321], ["C", 0.6667, 0.6667, 0.1321], ["C", 0.8333, 0.0, 0.1321], ["C", 0.6667, 0.1667, 0.1321], ["C", 0.8333, 0.5, 0.1321], ["C", 0.0, 0.8333, 0.1321], ["C", 0.0, 0.3333, 0.1321], ["Si", 0.1667, 0.6667, 0.1761], ["Si", 0.3333, 0.0, 0.1761], ["Si", 0.1667, 0.1667, 0.1761], ["Si", 0.3333, 0.5, 0.1761], ["Si", 0.5, 0.8333, 0.1761], ["Si", 0.5, 0.3333, 0.1761], ["Si", 0.6667, 0.6667, 0.1761], ["Si", 0.8333, 0.0, 0.1761], ["Si", 0.6667, 0.1667, 0.1761], ["Si", 0.8333, 0.5, 0.1761], ["Si", 0.0, 0.8333, 0.1761], ["Si", 0.0, 0.3333, 0.1761], ["C", 1.0, 0.5, 0.1906], ["C", 0.1667, 0.8333, 0.1906], ["C", 0.0, 0.0, 0.1906], ["C", 0.1667, 0.3333, 0.1906], ["C", 0.3333, 0.6667, 0.1906], ["C", 0.3333, 0.1667, 0.1906], ["C", 0.5, 0.5, 0.1906], ["C", 0.6667, 0.8333, 0.1906], ["C", 0.5, 1.0, 0.1906], ["C", 0.6667, 0.3333, 0.1906], ["C", 0.8333, 0.6667, 0.1906], ["C", 0.8333, 0.1667, 0.1906], ["Si", 1.0, 0.5, 0.2348], ["Si", 0.1667, 0.8333, 0.2348], ["Si", 0.0, 0.0, 0.2348], ["Si", 0.1667, 0.3333, 0.2348], ["Si", 0.3333, 0.6667, 0.2348], ["Si", 0.3333, 0.1667, 0.2348], ["Si", 0.5, 0.5, 0.2348], ["Si", 0.6667, 0.8333, 0.2348], ["Si", 0.5, 1.0, 0.2348], ["Si", 0.6667, 0.3333, 0.2348], ["Si", 0.8333, 0.6667, 0.2348], ["Si", 0.8333, 0.1667, 0.2348], ["C", 0.1667, 0.6667, 0.2495], ["C", 0.3333, 0.0, 0.2495], ["C", 0.1667, 0.1667, 0.2495], ["C", 0.3333, 0.5, 0.2495], ["C", 0.5, 0.8333, 0.2495], ["C", 0.5, 0.3333, 0.2495], ["C", 0.6667, 0.6667, 0.2495], ["C", 0.8333, 0.0, 0.2495], ["C", 0.6667, 0.1667, 0.2495], ["C", 0.8333, 0.5, 0.2495], ["C", 0.0, 0.8333, 0.2495], ["C", 0.0, 0.3333, 0.2495], ["H", 0.1667, 0.6667, 0.2744], ["H", 0.3333, 0.0, 0.2744], ["H", 0.1667, 0.1667, 0.2744], ["H", 0.3333, 0.5, 0.2744], ["H", 0.5, 0.8333, 0.2744], ["H", 0.5, 0.3333, 0.2744], ["H", 0.6667, 0.6667, 0.2744], ["H", 0.8333, 0.0, 0.2744], ["H", 0.6667, 0.1667, 0.2744], ["H", 0.8333, 0.5, 0.2744], ["H", 0.0, 0.8333, 0.2744], ["H", 0.0, 0.3333, 0.2744], ["O", 0.5242, 0.2913, 0.8493], ["Ti", 0.44, 0.1873, 0.7141], ["Ti", 0.4745, 0.1144, 0.8652], ["O", 0.6843, 0.3291, 0.9605], ["Ti", 0.9969, 0.3811, 0.7661], ["O", 0.638, 0.8361, 0.6793], ["O", 0.2609, 0.2227, 0.8322], ["O", 0.2179, 0.0037, 0.7949], ["O", 0.7412, 0.0589, 0.7937], ["Ti", 0.8534, 0.0458, 0.8857], ["O", 0.8893, 0.2085, 0.8569], ["O", 0.0004, 0.4967, 0.9628], ["O", 0.6819, 0.3424, 0.6757], ["O", 0.0361, 0.2886, 0.7995], ["Ti", 0.801, 0.7891, 0.846], ["Ti", 0.169, 0.6734, 0.9389], ["O", 0.8087, 0.7485, 0.7987], ["Ti", 0.5976, 0.6035, 0.7879], ["O", 0.8368, 0.1841, 0.9632], ["O", 0.6451, 0.4534, 0.793], ["O", 0.4062, 0.4807, 0.8004], ["Sm", 0.8906, 0.5885, 0.7865], ["O", 0.6954, 0.5053, 0.9081], ["Ti", 0.9595, 0.9179, 0.7631], ["O", 0.5669, 0.6133, 0.7466], ["O", 0.9905, 0.4886, 0.6771], ["O", 0.6705, 0.8362, 0.9625], ["O", 0.1055, 0.0765, 0.7442], ["O", 0.3909, 0.2997, 0.7347], ["Sm", 0.4099, 0.4315, 0.8589], ["O", 0.4359, 0.6089, 0.9024], ["Ti", 0.1184, 0.8114, 0.8825], ["O", 0.639, 0.2397, 0.727], ["O", 0.9931, 0.8078, 0.8514], ["O", 0.7471, 0.9357, 0.8421], ["O", 0.1628, 0.8077, 0.9632], ["Sm", 0.3242, 0.6361, 0.7826], ["O", 0.283, 0.7902, 0.9077], ["O", 0.3379, 0.7139, 0.7319], ["O", 0.148, 0.4838, 0.9151], ["O", 0.7051, 0.0362, 0.9086], ["Ti", 0.3624, 0.9968, 0.7757], ["Sm", 0.1024, 0.6931, 0.7121], ["O", 0.2756, 0.9903, 0.8587], ["Ti", 0.9886, 0.3137, 0.9362], ["O", 0.5277, 0.5225, 0.678], ["Ti", 0.1574, 0.1132, 0.9328], ["Ti", 0.6509, 0.142, 0.9334], ["O", 0.162, 0.6935, 0.8574], ["O", 0.1701, 0.3292, 0.678], ["O", 0.5609, 0.7582, 0.8005], ["O", 0.6415, 0.6252, 0.8495], ["Ti", 0.32, 0.4695, 0.9322], ["O", 0.8365, 0.1907, 0.6772], ["Ti", 0.664, 0.3127, 0.8177], ["Sm", 0.7466, 0.7256, 0.7068], ["O", 0.3085, 0.6445, 0.962], ["Ti", 0.3287, 0.6904, 0.875], ["O", 0.8632, 0.6594, 0.6763], ["Sm", 0.9959, 0.1375, 0.7081], ["Sm", 0.2363, 0.2511, 0.7798], ["O", 0.1715, 0.3999, 0.7483], ["Ti", 0.8161, 0.4975, 0.9324], ["Ti", 0.4885, 0.8564, 0.7033], ["O", 0.4723, 0.8388, 0.8565], ["O", 0.001, 0.6397, 0.9097], ["O", 0.3509, 0.172, 0.677], ["O", 0.1764, 0.843, 0.6752], ["O", 0.089, 0.5668, 0.7831], ["O", 0.9622, 0.7574, 0.7453], ["O", 0.5875, 0.9678, 0.7368], ["O", 0.8165, 0.6414, 0.961], ["Ti", 0.9084, 0.1212, 0.821], ["O", 0.0047, 0.0294, 0.8014], ["O", 0.012, 0.0117, 0.9619], ["O", 0.5226, 0.0188, 0.962], ["O", 0.0025, 0.1713, 0.9144], ["O", 0.9593, 0.9638, 0.6762], ["O", 0.9178, 0.4774, 0.7341], ["O", 0.1574, 0.3337, 0.9628], ["O", 0.3436, 0.6742, 0.6767], ["Ti", 0.5796, 0.9184, 0.8192], ["O", 0.5324, 0.1581, 0.7826], ["O", 0.3062, 0.1568, 0.9608], ["O", 0.4762, 0.5063, 0.9604], ["O", 0.8306, 0.9229, 0.7386], ["O", 0.3396, 0.0055, 0.7332], ["O", 0.8165, 0.8554, 0.89], ["O", 0.8699, 0.2236, 0.7366], ["O", 0.136, 0.9692, 0.909], ["O", 0.8072, 0.3246, 0.7848], ["O", 0.2541, 0.5205, 0.8522], ["Sm", 0.6695, 0.6999, 0.926], ["O", 0.3973, 0.8682, 0.7966], ["Ti", 0.1418, 0.033, 0.8356], ["Ti", 0.6883, 0.143, 0.7578], ["Ti", 0.8197, 0.3389, 0.7017], ["O", 0.4925, 0.9916, 0.6769], ["O", 0.603, 0.1137, 0.8376], ["O", 0.0077, 0.0634, 0.8561], ["O", 0.8509, 0.3392, 0.9138], ["Sm", 0.3499, 0.494, 0.7098], ["Sm", 0.9993, 0.4497, 0.8665], ["O", 0.8284, 0.452, 0.8357], ["O", 0.2942, 0.3162, 0.91], ["O", 0.5301, 0.152, 0.9052]]}, "definitions": "The barrier for holes is the channel's valence edge less the insulator's, and that for electrons is the insulator's conduction edge less the channel's. By our own rule, the glass's valence edge passes over one filled level for every 20 anions, which in oxides usually puts it 0.2 to 0.7 eV under the highest, and with nitrogen can put it further. Its conduction edge passes over up to as many empty levels that are spread over fewer than ten atoms.", "run_times": ["r²SCAN and HSE06 on the channel's crystal in our DFT code (8 atoms): 8 s on 16 vCPUs (Intel Xeon).", "melt, quench and vibrations of the glass with PET-MAD, 6 runs (97 atoms): 1,504 to 2,739 s each on 4 vCPUs (AMD EPYC).", "r²SCAN relaxation of the glass in our DFT code, 6 runs (97 atoms): 153 to 1,210 s each on 16 vCPUs (Intel Xeon).", "levels of the glass in our DFT code, once with HSE06 and twice with dielectric-dependent PBE0, 6 runs (97 atoms): 255 to 591 s each on 16 vCPUs (Intel Xeon).", "melt and quench of the insulator on the channel with PET-MAD, 10 runs (274 atoms): 869 to 2,784 s each on 16 vCPUs (AMD EPYC, Intel Xeon).", "r²SCAN relaxation of the stack in our DFT code, 10 runs (370 atoms): 229 to 608 s each on 16 vCPUs (Intel Xeon)."]}